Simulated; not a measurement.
{"defect": "a vacancy of O", "place": "9.7 Å from the electrode's outer plane at interface 2, in the monoclinic HfO₂", "stack": "monoclinic HfO₂(010) between Pt(111) electrodes", "series": ["A vacancy of O (3-fold in the interior), in a stack of monoclinic HfO₂(010) between Pt(111) electrodes, by its depth", "A vacancy of O in the middle of the oxide, for monoclinic HfO₂ between electrodes, by the electrode"], "model": "The clean cell has 248 atoms and an area of 107 Å², with sides of 11.0 and 10.2 Å. It repeats the electrode and the oxide with no vacuum, so it's a shorted capacitor with two interfaces, whose outer planes of metal are 21.2 Å apart. The electrode is 5 atomic planes of fcc Pt(111). It's strained by +2.0% and −2.7% in the plane, to fit the oxide, which has r²SCAN's lattice. The oxide has its exact formula, with no further oxygen for the electrode. From interface 1 to 2, its planes of 8 cations have 8, 16, 16, 16, 16, 16, 16 and 8 O atoms before, between and after them. The learned potential PET-MAD annealed its faces from 2200 K, with springs that kept the electrode whole and the layers from mixing. r²SCAN took the lowest of 3 such stacks, tried 28 local disturbances on it (none of the last round lowered it by over 0.06 eV), and relaxed its atoms and period. It is one model, and a real interface has many structures.", "method": "Plane-wave PAW DFT, with waves that fade out about a cutoff of 510 eV and end at 561, a shifted 2×2×1 k-mesh and 0.2 eV of Gaussian smearing, extrapolated to none. The meta-GGA r²SCAN and the screened hybrid HSE06 each relaxed all the atoms, and the meta-GGA LAK is a single point on r²SCAN's structures. Each functional's last run had a search for lower electronic states, and a free spin unless a note says otherwise. A hybrid gives the oxide the widest gap of these, and is the least suited to the metal. The learned potential PET-MAD relaxed 9 starts at this site. r²SCAN relaxed 1 of the resulting forms and the unrelaxed site, and then the lowest with its ions moved as for a higher and a lower charge. HSE06 began from r²SCAN's lowest, from any near rival of another charge, from the unrelaxed site, and with those moves if a level lay near the Fermi level. Before r²SCAN's lowest form was chosen, another learned potential relaxed 64 distortions of the best so far, and r²SCAN relaxed 1 of the new forms that it gave. The lattice is the clean stack's. Every formation energy includes r²SCAN's step to a 4×4×1 mesh, which is +0.02 eV. The oxide's band edges are its bulk's in the same functional, lined up by the potential at its inner atoms. The cell is neutral, so any charge on the defect comes from the electrodes, whose Fermi level sets it. Every value is for this cell's 9.4 × 10¹³ defects per cm², with no correction to a lone defect. Inside the oxide that density favours smaller charges, lowers a positive defect's levels and raises a negative one's. No value has vibrations or temperature.", "known_errors": "Against 10 measured barriers for electrons, in stacks with stoichiometric interfaces, HSE06 was 1.34 eV off on average (42% of their size), mostly too low. That failed our check, as it did no better between like cases than predicting no change. Against 8 measured barriers for electrons, in stacks with oxidised interfaces, HSE06 was 0.80 eV off on average (25% of their size), mostly too low. That failed our check, as it did no better between like cases than predicting no change. A defect's shift of the barrier had the measured sign in 9 of 9 cases in HSE06, as a median over sites, though 7 of those medians were under 0.1 eV. No formation energy or size of a shift was checked. Where this model's barriers differ from a real gate's, a defect inside the oxide can take another charge there, and its energy differs by about its charge times that. In r²SCAN, doubling the cell's area (at one k-point) lowered the formation energies of charged defects inside the oxide by 0.07 to 0.21 eV in HfO₂ (four cases, averaging 3.5% of their mean size) and by 0.4 to 0.5 eV in SiO₂ (three, 23%). It moved two in amorphous Al₂O₃ by −0.1 and +0.7 eV, the second of which had rebuilt the small cell's glass, and two at an interface by up to 0.06 eV. A harder search, from other random starts, agreed within 0.02 eV in 22 of 23 sampled cases, and lowered one O vacancy in a glass by 1.4 eV (23%). Both used only PET-MAD. Further starts from another learned potential lowered 5 of 50 cases by over 0.1 eV, by a median of 0.4 eV (19%) and up to 4.8, and the method says whether this case had those. No search annealed, so a lower form can still be missed, above all in a glass.", "notes": ["In HSE06 and r²SCAN the bonding also changed over 5 Å from the defect (Hf234–O241 and O218–Hf234), which is particular to this model, and the bands' shifts include that dipole. Atoms there moved by up to 0.8 Å, so in another cell the energy could differ by half an eV or more.", "By a continuum model that is good to about a factor of two, with a charge of +2 its periodic copies raise the formation energy by roughly 0.3 eV, against a lone defect's between the same electrodes.", "With a free spin HSE06 makes a false magnet of this electrode (0.34 μB on its average atom), which its values here include.", "With a free spin LAK makes a false magnet of this electrode (0.29 μB on its average atom), which its values here include.", "In HSE06 and LAK the spins of far atoms differ from the clean stack's, which adds noise to that energy."], "conventions": "A formation energy exchanges atoms with O₂ molecules. Edges and peaks count from the Fermi level, and the near atoms' places from the defect, with z rising through the oxide from interface 1 to 2. The barrier runs from the Fermi level to the oxide's conduction edge, and HSE06's is for its own relaxed stack. The bands' shift fades towards a far electrode because the two are shorted. A peak is one in the density of Kohn–Sham states on the oxide's atoms near the defect, between −5 and +2.8 eV, and isn't a charge transition level. An orbital of both spins that lay wholly on those atoms would count as two states. The defect's charge state counts from the clean site, and is inferred from the count of electrons, the spin and the electrode's gain of Bader electrons, where those agree. Other charge states are given if they were found within 0.7 eV in r²SCAN, or 0.35 in HSE06. The electrode's gain is a tenth to four fifths of the charge, since the oxide's polarisation offsets part of it, and its outer layer can take part. The energy of moving this site's O atom elsewhere is the vacancy's formation energy plus that of the O in its new place, in a separate cell with r²SCAN's structure, so the two don't interact. A negative scavenging energy means that the electrode's interior would take it. An O that is added at the interface often takes another's site and pushes that one along it or into the oxide, so its energy depends on this model's structure.", "the_site_in_the_clean_stack_in_r²SCAN": [{"atom": "O171", "bonds_angstrom": ["Hf 2.05", "Hf 2.06", "Hf 2.14"], "bader_charge": -1.34}], "formation_energy_eV": {"HSE06": 5.2, "LAK": 5.42, "r²SCAN": 5.48}, "inferred_charge_state": {"HSE06": "+2", "LAK": "+2", "r²SCAN": "+2"}, "scavenging_energies_eV": {"between the electrode's inner atoms": {"HSE06": 6.36, "LAK": 6.69, "r²SCAN": 6.57}}, "moving_its_O_to_the_nearer_interface_eV": {"HSE06": 2.8, "LAK": 2.94, "r²SCAN": 2.75}, "electron_barrier_of_the_clean_interface_eV": {"HSE06": 2.45, "LAK": 2.22, "r²SCAN": 2.11}, "agreement_of_the_functionals": {"formation_energy": "the same sign in all, with a spread of 0.28 eV, or 5% of its mean size"}, "relaxed_structure": {"HSE06": {"bonds_angstrom": {"Hf187": {"O202": 2.01, "O195": 2.02, "O183": 2.1, "O177": 2.12, "O197": 2.13, "O174": 2.17}, "Hf164": {"O151": 2.01, "O147": 2.01, "O176": 2.07, "O158": 2.11, "O156": 2.12, "O178": 2.23}, "Hf165": {"O153": 2.03, "O158": 2.04, "O182": 2.05, "O177": 2.1, "O149": 2.17, "O173": 2.17}}, "distances_across_the_vacancy_angstrom": {"Hf164–Hf165": {"now": 3.64, "clean": 3.31}, "Hf187–Hf165": {"now": 3.79, "clean": 3.42}, "Hf187–Hf164": {"now": 4.41, "clean": 3.93}}, "new_bonds_between_host_atoms_angstrom": {"Hf234–O241": 2.65}, "broken_bonds_angstrom": {"O218–Hf234": 3.16}, "largest_move_of_a_host_atom_angstrom": {"within 5 Å": 0.37, "beyond": 0.79}, "near_atoms_angstrom": {"O177": [1.39, 1.6, 0.48], "Hf187": [-0.34, 1.48, 1.7], "Hf165": [2.17, 0.1, -0.77], "Hf164": [-0.92, -1.77, -1.22], "O183": [-2.1, 1.03, 0.65], "O158": [1.1, -1.38, -1.68], "O182": [2.25, -1.18, 0.83], "O195": [-0.98, -0.26, 2.51], "O147": [-1.18, -0.21, -2.45], "O149": [1.2, 1.46, -2.15], "O176": [-2.32, -1.77, 0.3], "O178": [-0.01, -2.97, 0.43], "O174": [-0.76, 3.15, 0.4], "Hf162": [0.74, 3.31, -1.12], "O154": [-1.14, 2.73, -2.11], "Hf191": [-3.12, -0.34, 1.89], "Hf190": [1.55, -2.73, 1.94], "O197": [1.23, 1.57, 3.13], "O173": [3.95, 0.67, 0.34], "O151": [-0.4, -3.41, -2.25], "O156": [-2.75, -2.19, -2.2], "O153": [3.61, 0.3, -2.19], "O202": [-1.16, 2.78, 2.99]}}, "r²SCAN": {"bonds_angstrom": {"Hf187": {"O202": 2.01, "O195": 2.02, "O183": 2.11, "O177": 2.12, "O197": 2.12, "O174": 2.17}, "Hf164": {"O147": 2.01, "O151": 2.01, "O176": 2.07, "O158": 2.12, "O156": 2.12, "O178": 2.22}, "Hf165": {"O153": 2.03, "O158": 2.04, "O182": 2.05, "O177": 2.11, "O149": 2.16, "O173": 2.17}}, "distances_across_the_vacancy_angstrom": {"Hf164–Hf165": {"now": 3.64, "clean": 3.32}, "Hf187–Hf165": {"now": 3.77, "clean": 3.42}, "Hf187–Hf164": {"now": 4.39, "clean": 3.93}}, "new_bonds_between_host_atoms_angstrom": {"Hf234–O241": 2.58}, "broken_bonds_angstrom": {"O218–Hf234": 3.18}, "largest_move_of_a_host_atom_angstrom": {"within 5 Å": 0.35, "beyond": 0.83}}}, "other_minima_without_the_electronic_search": {"HSE06": [{"eV_higher": 0.4, "spin_in_the_oxide_muB": 1.0}], "r²SCAN": [{"eV_higher": 0.07}, {"eV_higher": 1.36}]}, "electrons": {"HSE06": {"oxide_edges_nearest_the_defect_in_the_clean_stack_eV": {"valence": -3.16, "conduction": 2.52}, "those_edges_as_the_layer_of_defects_shifts_them_eV": {"valence": -3.73, "conduction": 1.96}, "peaks_that_it_adds_in_that_gap": [{"eV": 1.4, "state": "empty", "states_on_the_near_atoms": 1.7, "mostly_on": ["Hf164", "Hf165", "Hf187", "O177"]}], "bader_electrons_gained_by_the_electrode": 0.83, "bader_charges": {"Hf187": 2.72, "Hf164": 2.71, "Hf165": 2.74}, "their_changes_from_the_clean_stack": {"Hf187": -0.05, "Hf164": -0.06, "Hf165": -0.04}, "spin_on_the_near_atoms_muB": 0.0, "shift_of_the_oxide's_bands_eV_by_distance_from_that_interface": {"4 Å": -0.23, "7 Å": -0.45, "11 Å": -0.57, "14 Å": -0.42, "17 Å": -0.22}}, "LAK": {"oxide_edges_nearest_the_defect_in_the_clean_stack_eV": {"valence": -2.52, "conduction": 2.29}, "those_edges_as_the_layer_of_defects_shifts_them_eV": {"valence": -3.08, "conduction": 1.72}, "peaks_that_it_adds_in_that_gap": [{"eV": 0.96, "state": "empty", "states_on_the_near_atoms": 1.7, "mostly_on": ["Hf164", "Hf165", "Hf187"]}], "bader_electrons_gained_by_the_electrode": 0.85, "bader_charges": {"Hf187": 2.73, "Hf164": 2.71, "Hf165": 2.74}, "their_changes_from_the_clean_stack": {"Hf187": -0.05, "Hf164": -0.07, "Hf165": -0.04}, "spin_on_the_near_atoms_muB": 0.0, "shift_of_the_oxide's_bands_eV_by_distance_from_that_interface": {"4 Å": -0.23, "7 Å": -0.45, "11 Å": -0.56, "14 Å": -0.42, "17 Å": -0.22}}, "r²SCAN": {"oxide_edges_nearest_the_defect_in_the_clean_stack_eV": {"valence": -2.41, "conduction": 2.18}, "those_edges_as_the_layer_of_defects_shifts_them_eV": {"valence": -2.96, "conduction": 1.62}, "peaks_that_it_adds_in_that_gap": [{"eV": 1.05, "state": "empty", "states_on_the_near_atoms": 1.7, "mostly_on": ["Hf164", "Hf165", "Hf187"]}], "bader_electrons_gained_by_the_electrode": 0.8, "bader_charges": {"Hf187": 2.68, "Hf164": 2.66, "Hf165": 2.69}, "their_changes_from_the_clean_stack": {"Hf187": -0.05, "Hf164": -0.06, "Hf165": -0.04}, "spin_on_the_near_atoms_muB": 0.0, "shift_of_the_oxide's_bands_eV_by_distance_from_that_interface": {"4 Å": -0.23, "7 Å": -0.44, "11 Å": -0.55, "14 Å": -0.41, "17 Å": -0.22}}}, "run_times": ["search of the defect's forms with the learned potential PET-MAD, 3 runs (247 to 249 atoms): 227 to 374 s each on 16 vCPUs (AMD EPYC).", "relaxation with r²SCAN, 10 runs (248 to 249 atoms): 144 to 555 s each on 16 vCPUs (AMD EPYC, Intel Xeon).", "single point with r²SCAN, 8 runs (247 to 249 atoms): 288 to 1,015 s each on 32 vCPUs (AMD EPYC).", "relaxation with r²SCAN, 5 runs (247 atoms): 495 to 1,473 s each on 32 vCPUs (AMD EPYC, Intel Xeon).", "relaxations with a learned potential, and not DFT, 3 runs (247 to 249 atoms): 10 to 12 s each on one shared H100.", "single point with HSE06, 6 runs (247 to 249 atoms): 98 to 614 s each on one H200.", "relaxation with HSE06, 5 runs (247 to 248 atoms): 131 to 216 s each on one H200.", "single point with LAK, 2 runs (247 to 248 atoms): 1,296 to 2,996 s each on 32 vCPUs (AMD EPYC).", "survey of an interstitial's places with the learned potential PET-MAD, 2 runs (249 atoms): 118 to 213 s each on 16 vCPUs (AMD EPYC).", "single point with LAK, 3 runs (248 to 249 atoms): 590 to 831 s each on 16 vCPUs (AMD EPYC).", "single point with PBEsol, 3 runs (248 to 249 atoms): 451 to 651 s each on 32 vCPUs (AMD EPYC)."]}